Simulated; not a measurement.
{"material": "amorphous WO₃", "defect": "Ti in place of W", "method": "These results are calculated by density functional theory, in the hybrid HSE06 unless a key names another functional. The film is modelled by 6 periodic cells, with no surface, which were chosen from 7 for a low energy and a wide gap. First the learned potential PET-MAD-S 1.6 quenched them from the melt at about 70 K/ps, with springs to keep hot anions from pairing. r²SCAN then aged each by keeping whichever of over 100 local disturbances lowered it, and r²SCAN+rVV10 relaxed it to zero stress. Plain r²SCAN then relaxed its atoms once more. Each site is a random W atom of a cell. The film only relaxes about the defect, and isn't melted or annealed with it, so an impurity that was there during growth may be bonded otherwise. Our plane-wave PAW DFT code relaxed each charge at fixed volume and spin, first in r²SCAN (500 eV) from distorted starts and from the neighbouring charges' structures, and then in HSE06 (450 eV) from the best of those, at Γ. Spin–orbit coupling and zero-point motion are left out. Charged cells have Kumagai and Oba's correction, and vertical levels that of Gake et al., both in our own code, with the film's dielectric constants from perturbation theory in r²SCAN, at Γ in one to three of its cells. A carrier that is trapped away from the defect gets a point charge of its own, even in a neutral cell. Where such a neutral has one pair and no spin, the defect's point charge is shifted by the dipole of the ions' moves. With a distant carrier the correction is rough, and can be off by more than the error stated below.", "known_error": "In our tests, mostly on vacancies, H and main-group guests in oxides and nitrides, a site's thermodynamic level in HSE06 moved by 0.05 eV in VASP at the same structures (root mean square), by 0.2 in a cell four times as large, and by 0.2 with 60% more starts, which moved a mean of six sites by 0.1. Most hardly moved, and a few by 1 eV or more. Those starts moved HSE06's vertical levels by 0.4 eV, and formation energies in both HSE06 and r²SCAN by 0.2, apart from two sites in Si₃N₄. Where we compared them, HSE06's gaps of such cells lay from about 1.5 eV under measured ones (SiO₂ and AlN) to about 1 over (Nb₂O₅), so whether a level near an edge is in a real film's gap isn't settled.", "check_against_measurements": "In HSE06, eleven vertical levels in amorphous oxides were 0.9 eV from measured absorption, photoemission and detrapping energies (root mean square), which misses our bar of 0.6, though an absorption also has the attraction that these leave out. The error in a change was 1.2 eV, against 2.1 for predicting none. HSE06's thermodynamic levels in two silicate glasses failed against redox potentials in melts: under 80% of pairs were in order, and changes were worse than predicting none. A melt compensates each charge and these cells don't, and the errors follow the defect's charge, by about 1 eV for each unit.", "definitions": "A level is the Fermi level at which two relaxed charges are equal in energy, whatever barrier lies between them. A vertical level keeps the atoms of its first charge, and has no attraction between electron and hole. Each method's edges are its own highest filled and lowest empty levels of the same cell with nothing added. They can be tail states, and they and the film's own traps can lie on the miscoordinated atoms that a fast quench leaves. U is the level at which a charge gains an electron less that at which it loses one. It is given only at sites where every carrier is on or beside the defect, and the spin on the Ti changes in both steps with no bond between anions made or broken, so its mean needn't be the difference of the mean levels. A carrier counts as spread if under about half of it lies in a sphere of 15 atoms' volume. So small a cell can't hold a shallow, hydrogen-like state. A state with no unpaired electron is spin-restricted. Some vertical levels' final states were also tried with two unpaired electrons, of parallel or opposed spins, and the lowest that is on or beside the defect counts. Each method has its own state of each charge, which is the lowest that it found before any correction, except that one with a spread carrier has to be 0.7 eV lower to count, and one with a carrier trapped elsewhere 0.5 eV. Charges that weren't tried can be lower, as the film itself can trap further carriers. A bond is any contact within 0.45 Å of the covalent radii's sum that no third atom bridges at over 80°. But two cations, or two anions, that have two N or O neighbours in common count as bonded only if they share a filled orbital near the gap. Formation energies have the Fermi level at the method's own valence edge, and exchange atoms with ω-Ti and bcc W. They leave out what the glass itself gained, where undoing the defect shows a gain. If the Ti held all the change, its formal valence would be the charge plus 6. An atom's spin or share is that in its Voronoi cell. Where a state lists contacts between the film's cations, two that have an N or O neighbour in common appear only if they share a filled orbital near the gap. A real bond can be missing from that list.", "charges_tried": ["0", "−1", "−2", "−3", "−4"], "site": "2 of 6", "place_angstrom": [3.37, 8.0, 5.96], "bonds_of_the_W_that_was_there_in_r2scan": "O at 1.69, O at 1.84, O at 1.88, O at 1.90, O at 2.07, O at 2.43 Å", "the_host_cells_atoms_by_number_of_bonds_in_r2scan": {"O": {"1": 19, "2": 58, "3": 4}, "W": {"5": 15, "6": 12}}, "structure_before_relaxing_made_from_the_r2scan_host": {"lattice_angstrom": [[9.794, -2.125, -1.981], [-2.135, 13.825, -0.435], [-2.049, -0.356, 15.87]], "positions_angstrom": {"O1": [0.78, 3.39, 9.56], "O2": [3.49, 8.09, 4.12], "O3": [7.04, 2.74, 9.49], "O4": [1.78, 6.83, 13.03], "O5": [-0.27, 7.88, 4.5], "O6": [2.2, 2.24, 11.39], "O7": [0.36, 8.74, 12.01], "O8": [5.17, 2.15, 13.73], "O9": [0.74, 8.05, 9.53], "O10": [2.7, 1.98, 8.86], "O11": [0.16, 4.12, 12.23], "O12": [7.6, 4.04, 3.63], "O13": [1.6, 5.73, 10.34], "O14": [3.06, 12.86, 13.17], "O15": [6.7, 0.85, 7.59], "O16": [-3.79, 3.27, 6.78], "O17": [1.76, 8.35, 6.34], "O18": [1.14, 0.55, 2.62], "O19": [4.11, 7.85, 7.88], "O20": [4.82, 11.45, 7.98], "O21": [-0.67, 11.83, 12.25], "O22": [6.52, 8.84, 3.23], "O23": [2.65, 3.65, 4.34], "O24": [5.3, 9.58, 9.91], "O25": [6.31, 9.47, 0.43], "O26": [5.66, 7.58, 5.26], "O27": [7.62, 1.53, 2.69], "O28": [-0.51, 7.17, 7.31], "O29": [4.57, 9.78, -1.5], "O30": [6.61, 11.49, 11.21], "O31": [6.63, 1.05, 11.46], "O32": [2.16, 10.66, 11.9], "O33": [4.09, 12.03, 10.43], "O34": [2.71, 9.66, 9.32], "O35": [6.29, 10.6, 5.08], "O36": [6.04, -1.4, 5.83], "O37": [7.24, 10.96, 8.69], "O38": [0.91, 2.49, 6.71], "O39": [-0.95, 12.37, 6.04], "O40": [4.49, 6.76, 13.22], "O41": [4.12, 0.53, 11.91], "O42": [4.49, 6.75, 10.45], "O43": [-1.43, 12.28, 0.73], "O44": [1.27, 5.13, 7.83], "O45": [3.73, 10.32, 1.22], "O46": [3.11, 4.63, 12.0], "O47": [-1.84, 11.45, 8.54], "O48": [4.05, 9.77, 6.14], "O49": [-1.33, 9.64, 6.51], "O50": [4.67, 7.76, 1.75], "O51": [3.35, -2.22, 14.69], "O52": [6.8, 6.34, 3.0], "O53": [5.23, 2.81, 2.49], "O54": [-1.17, 12.67, 15.07], "O55": [3.34, 6.13, 5.99], "O56": [4.64, 10.45, 12.72], "O57": [8.07, -0.23, 9.7], "O58": [1.12, 7.19, -2.17], "O59": [-1.34, 3.92, 7.62], "O60": [4.84, 0.87, 9.53], "O61": [8.77, 12.58, -2.27], "O62": [6.22, 11.8, -0.82], "O63": [7.95, -0.48, 4.18], "O64": [2.14, -0.45, 10.26], "O65": [5.45, 3.62, 5.12], "O66": [0.21, 10.73, 9.99], "O67": [8.89, 9.77, 1.45], "O68": [9.02, -2.04, 2.27], "O69": [4.41, 5.65, 3.75], "O70": [6.64, -0.77, 1.62], "O71": [-0.5, 9.56, 14.3], "O72": [-0.48, 2.97, 0.3], "O73": [-2.44, 10.33, 10.89], "O74": [-2.66, 11.1, 14.05], "O75": [-1.06, 5.86, 9.65], "O76": [9.3, 0.35, 1.03], "O77": [1.97, 3.11, 1.66], "O78": [3.4, 3.76, 6.96], "O79": [1.06, 7.68, 15.47], "O80": [2.87, 8.23, 11.2], "O81": [6.25, 12.9, 6.28], "W82": [-1.37, 7.89, 5.78], "W83": [4.08, 8.39, 9.59], "W84": [7.8, 10.71, 0.57], "W85": [3.86, 4.46, 5.2], "W86": [0.3, 6.44, 8.84], "W87": [5.02, 11.34, 6.17], "W88": [3.14, 0.95, 10.46], "W89": [7.45, 0.43, 5.83], "W90": [0.37, 7.89, 13.74], "W91": [-0.54, 11.38, 13.96], "W92": [6.66, 1.11, 9.43], "W93": [7.64, 9.24, 4.65], "W94": [8.11, -0.36, 2.34], "W95": [3.12, 11.07, 13.69], "W96": [0.65, 2.07, 1.54], "W97": [-1.53, 11.64, 10.33], "W98": [1.44, 4.02, 11.14], "W99": [1.84, 3.31, 7.85], "W100": [6.46, 2.58, 3.63], "W101": [1.38, 9.58, 10.7], "W102": [4.5, 9.05, 0.44], "W103": [5.62, 11.82, 9.71], "W104": [3.34, 6.47, 12.02], "W105": [5.26, 7.28, 3.53], "W106": [-3.26, 12.57, 14.91], "W107": [5.8, 0.74, 13.03], "Ti108": [3.37, 8.0, 5.96]}}, "gap_in_hse06_ev": 3.94, "gap_in_r2scan_ev": 2.89, "levels": [{"charges": "0/−1", "above_valence_edge_in_hse06_ev": null, "below_conduction_edge_in_hse06_ev": null, "notes_on_hse06": ["Here there is no value, as at charge 0 two holes may do better in the bond that they make in the cell with nothing added, which the search didn't settle."]}, {"charges": "−1/−2", "above_valence_edge_in_hse06_ev": 1.03, "below_conduction_edge_in_hse06_ev": 2.91, "above_valence_edge_in_r2scan_ev": 0.28, "notes_on_hse06": ["Here the spin changes on the atoms beside the Ti, and hardly on the Ti itself."]}, {"charges": "−2/−3", "above_valence_edge_in_hse06_ev": 3.67, "below_conduction_edge_in_hse06_ev": 0.27, "above_valence_edge_in_r2scan_ev": 2.92, "notes_on_hse06": ["Here a carrier lies mainly on the film's atoms beyond the defect's first neighbours at charge −3, in a trap that the film has anyway or that the defect made."]}, {"charges": "−3/−4", "above_valence_edge_in_hse06_ev": 3.98, "below_conduction_edge_in_hse06_ev": -0.04, "above_valence_edge_in_r2scan_ev": 3.16, "notes_on_hse06": ["Here it lies above the conduction edge, so charge −4 is at best metastable.", "Here a carrier lies mainly on the film's atoms beyond the defect's first neighbours at charge −3 and −4, in a trap that the film has anyway or that the defect made."]}, {"charges": "0/−2", "above_valence_edge_in_hse06_ev": null, "below_conduction_edge_in_hse06_ev": null, "notes_on_hse06": ["Here there is no value, as at charge 0 two holes may do better in the bond that they make in the cell with nothing added, which the search didn't settle."]}], "vertical_levels": [{"from_charge": "−1", "to_charge": "−2", "above_valence_edge_in_hse06_ev": 3.02, "below_conduction_edge_in_hse06_ev": 0.92}], "gained_by_the_glass_itself_in_hse06_ev": 0.17, "gained_by_the_glass_itself_in_r2scan_ev": 0.3, "states_in_hse06": [{"charge": "0", "unpaired_electrons": 0, "carriers": "on or beside the defect", "lowest_of_the_charges_tried_at_fermi_levels": "unknown, as one charge has no reliable energy", "bonds_of_the_added_Ti": "O at 1.83, O at 1.85, O at 1.90, O at 1.90, O at 2.18, O at 2.19 Å", "new_bonds_between_anions": ["O2–O26 at 1.46 Å"], "other_minima": [{"uncorrected_energy_over_this_in_hse06_ev": 0.31, "unpaired_electrons": 0}], "unpaired_electrons_tried_in_either_method": [0, 2], "starts": {"HSE06": 2, "r²SCAN": 15}, "largest_force_ev_per_angstrom": 0.041, "relaxed_positions_of_atoms_that_moved_over_0.15_angstrom": {"O2": [4.34, 8.05, 4.51], "O3": [7.27, 2.45, 9.17], "O8": [5.38, 2.33, 13.54], "O9": [0.57, 8.16, 9.66], "O12": [7.88, 4.01, 3.95], "O15": [6.46, 0.52, 7.5], "O17": [2.72, 7.49, 8.16], "O19": [5.03, 7.96, 7.87], "O20": [4.61, 11.28, 7.96], "O22": [6.49, 8.61, 3.27], "O24": [5.1, 9.58, 9.93], "O26": [5.45, 7.45, 5.25], "O27": [7.81, 1.59, 2.83], "O28": [0.15, 7.37, 7.07], "O35": [5.9, 10.15, 5.28], "O36": [5.75, -1.64, 5.79], "O37": [7.14, 10.83, 8.67], "O39": [-1.27, 12.37, 6.19], "O47": [-1.9, 11.26, 8.63], "O48": [3.42, 9.55, 6.28], "O49": [-1.43, 9.53, 6.61], "O50": [4.76, 7.54, 1.52], "O52": [6.86, 6.11, 3.01], "O53": [5.49, 2.9, 2.5], "O55": [3.23, 6.07, 5.9], "O57": [7.99, -0.43, 9.57], "O59": [-1.31, 3.46, 7.81], "O63": [7.68, -0.62, 4.05], "O65": [5.46, 3.77, 5.05], "O67": [8.85, 9.93, 1.53], "O69": [4.3, 5.63, 3.59], "O70": [6.63, -0.51, 1.44], "O73": [-2.33, 10.26, 11.08], "O75": [-0.94, 5.99, 9.11], "O81": [6.0, 12.52, 6.16], "W82": [-1.14, 7.84, 5.85], "W83": [4.02, 8.25, 9.43], "W86": [0.6, 6.57, 8.77], "W87": [4.56, 10.99, 6.2], "W89": [7.35, 0.1, 5.79], "W92": [6.67, 0.9, 9.27], "W93": [7.45, 9.1, 4.78], "W94": [8.06, -0.23, 2.27], "W100": [6.57, 2.64, 3.76], "W103": [5.49, 11.62, 9.73], "W105": [5.33, 7.03, 3.15], "W107": [5.86, 0.84, 12.92], "Ti108": [3.75, 7.71, 6.59]}}, {"charge": "−1", "unpaired_electrons": 1, "carriers": "on or beside the defect", "lowest_of_the_charges_tried_at_fermi_levels": "unknown, as one charge has no reliable energy", "formation_energy_in_r2scan_ev": 1.52, "correction_included_in_hse06_ev": 0.04, "bonds_of_the_added_Ti": "O at 1.84, O at 1.89, O at 1.91, O at 1.92, O at 2.10, O at 2.12 Å", "atoms_with_most_spin": [{"atom": "O2", "spin": 0.91, "from_the_added_atom_angstrom": 2.1, "bonds": "W at 2.04, Ti at 2.10 Å"}], "other_minima": [{"uncorrected_energy_over_this_in_hse06_ev": 0.28, "unpaired_electrons": 1}], "unpaired_electrons_tried_in_either_method": [1], "starts": {"HSE06": 3, "r²SCAN": 15}, "largest_force_ev_per_angstrom": 0.022, "relaxed_positions_of_atoms_that_moved_over_0.15_angstrom": {"O1": [0.88, 3.21, 9.62], "O2": [4.0, 8.18, 3.86], "O3": [7.73, 2.13, 9.09], "O5": [0.01, 7.75, 4.53], "O6": [2.48, 2.25, 11.39], "O7": [0.43, 8.85, 12.25], "O8": [5.47, 2.31, 13.37], "O9": [0.36, 8.11, 9.86], "O10": [3.05, 2.27, 8.87], "O11": [0.31, 3.69, 12.41], "O12": [7.81, 4.05, 3.96], "O13": [1.26, 5.62, 10.47], "O15": [6.62, 0.33, 7.44], "O17": [2.43, 7.17, 8.58], "O19": [4.77, 7.91, 7.77], "O20": [4.43, 11.28, 7.93], "O21": [-0.87, 11.71, 12.35], "O23": [2.5, 3.99, 4.35], "O24": [4.9, 9.52, 9.88], "O26": [5.96, 7.16, 5.1], "O27": [7.77, 1.64, 2.83], "O28": [-0.01, 7.38, 7.25], "O30": [6.51, 11.26, 11.2], "O31": [6.85, 0.95, 11.3], "O34": [2.49, 9.57, 9.3], "O35": [5.7, 9.64, 5.58], "O36": [5.6, -1.63, 5.82], "O37": [7.07, 10.57, 8.63], "O38": [1.12, 2.37, 6.76], "O39": [-1.5, 12.45, 6.53], "O41": [4.3, 0.49, 11.83], "O42": [4.36, 6.63, 10.39], "O43": [-1.39, 12.35, 0.87], "O44": [1.07, 5.01, 7.87], "O45": [3.85, 10.18, 1.36], "O47": [-1.97, 10.84, 8.71], "O48": [3.33, 9.5, 6.1], "O49": [-1.18, 9.65, 6.36], "O50": [5.01, 7.49, 1.39], "O52": [7.07, 6.17, 2.84], "O53": [5.45, 2.9, 2.5], "O55": [3.43, 6.43, 5.77], "O57": [8.09, -0.72, 9.51], "O59": [-1.18, 3.17, 7.74], "O60": [5.07, 0.84, 9.44], "O63": [7.46, -0.64, 3.9], "O64": [2.37, -0.26, 9.97], "O65": [5.34, 3.79, 5.01], "O66": [0.16, 10.8, 10.2], "O67": [8.84, 10.07, 1.69], "O68": [8.91, -1.83, 2.2], "O69": [4.42, 5.7, 3.51], "O70": [6.6, -0.37, 1.26], "O71": [-0.49, 9.58, 14.55], "O73": [-2.54, 9.96, 11.2], "O74": [-2.68, 11.04, 14.26], "O75": [-1.2, 5.98, 9.17], "O76": [9.28, 0.48, 0.92], "O78": [3.36, 4.02, 6.91], "O81": [5.94, 12.19, 5.84], "W82": [-1.05, 7.83, 5.83], "W83": [3.79, 8.0, 9.3], "W84": [7.78, 10.88, 0.67], "W85": [3.77, 4.68, 5.2], "W86": [0.38, 6.52, 8.97], "W87": [4.42, 10.98, 6.2], "W88": [3.4, 1.04, 10.3], "W89": [7.33, -0.04, 5.7], "W92": [6.93, 0.67, 9.24], "W93": [7.42, 8.93, 4.86], "W94": [7.98, -0.12, 2.17], "W97": [-1.72, 11.24, 10.49], "W98": [1.48, 3.86, 11.22], "W100": [6.51, 2.7, 3.78], "W103": [5.39, 11.31, 9.79], "W105": [5.51, 7.05, 3.1], "W107": [5.93, 0.79, 12.81], "Ti108": [4.45, 7.96, 5.9]}}, {"charge": "−2", "unpaired_electrons": 0, "lowest_of_the_charges_tried_at_fermi_levels": "unknown, as one charge has no reliable energy", "formation_energy_in_r2scan_ev": 1.8, "correction_included_in_hse06_ev": 0.14, "bonds_of_the_added_Ti": "O at 1.86, O at 1.87, O at 1.90, O at 1.94, O at 2.00, O at 2.18 Å", "unpaired_electrons_tried_in_either_method": [0, 2], "starts": {"HSE06": 3, "r²SCAN": 10}, "largest_force_ev_per_angstrom": 0.024, "relaxed_positions_of_atoms_that_moved_over_0.15_angstrom": {"O1": [0.86, 3.27, 9.61], "O2": [4.05, 8.16, 3.92], "O3": [7.65, 2.17, 9.14], "O5": [-0.07, 7.8, 4.51], "O6": [2.45, 2.29, 11.38], "O7": [0.42, 8.86, 12.24], "O8": [5.43, 2.3, 13.45], "O9": [0.36, 8.13, 9.85], "O10": [2.97, 2.19, 8.85], "O11": [0.29, 3.8, 12.38], "O12": [7.78, 4.05, 3.96], "O13": [1.33, 5.68, 10.45], "O15": [6.59, 0.37, 7.46], "O17": [2.41, 7.22, 8.53], "O19": [4.76, 7.98, 7.75], "O20": [4.45, 11.31, 7.94], "O21": [-0.86, 11.74, 12.36], "O23": [2.52, 3.97, 4.37], "O24": [4.89, 9.56, 9.89], "O26": [5.98, 7.21, 5.15], "O27": [7.76, 1.63, 2.84], "O28": [-0.1, 7.39, 7.25], "O30": [6.51, 11.28, 11.21], "O31": [6.8, 0.99, 11.34], "O34": [2.49, 9.62, 9.27], "O35": [5.72, 9.71, 5.57], "O36": [5.66, -1.6, 5.8], "O37": [7.06, 10.62, 8.65], "O38": [1.07, 2.42, 6.72], "O39": [-1.46, 12.5, 6.52], "O40": [4.51, 6.88, 13.12], "O42": [4.35, 6.65, 10.33], "O43": [-1.39, 12.34, 0.86], "O44": [1.09, 5.04, 7.86], "O45": [3.84, 10.18, 1.34], "O47": [-1.97, 10.9, 8.72], "O48": [3.32, 9.57, 6.1], "O49": [-1.15, 9.69, 6.41], "O50": [4.97, 7.51, 1.41], "O52": [7.04, 6.25, 2.91], "O53": [5.44, 2.91, 2.53], "O55": [3.47, 6.38, 5.81], "O57": [8.07, -0.67, 9.54], "O59": [-1.21, 3.25, 7.78], "O60": [5.01, 0.82, 9.48], "O63": [7.55, -0.64, 3.94], "O64": [2.3, -0.27, 10.06], "O66": [0.16, 10.82, 10.22], "O67": [8.85, 10.06, 1.67], "O68": [8.92, -1.85, 2.2], "O69": [4.5, 5.6, 3.55], "O70": [6.59, -0.4, 1.32], "O71": [-0.5, 9.57, 14.55], "O73": [-2.54, 10.0, 11.2], "O74": [-2.68, 11.04, 14.25], "O75": [-1.17, 5.96, 9.24], "O76": [9.28, 0.46, 0.93], "O78": [3.37, 3.97, 6.94], "O81": [5.98, 12.26, 5.91], "W82": [-1.15, 7.9, 5.79], "W83": [3.78, 8.04, 9.25], "W84": [7.78, 10.87, 0.66], "W85": [3.81, 4.66, 5.21], "W86": [0.37, 6.57, 8.9], "W87": [4.45, 10.99, 6.2], "W88": [3.34, 1.04, 10.33], "W89": [7.34, -0.01, 5.74], "W92": [6.88, 0.7, 9.27], "W93": [7.44, 8.98, 4.83], "W94": [8.0, -0.13, 2.21], "W97": [-1.72, 11.28, 10.48], "W100": [6.51, 2.7, 3.81], "W103": [5.39, 11.33, 9.8], "W105": [5.37, 7.13, 3.18], "W107": [5.88, 0.79, 12.84], "Ti108": [4.4, 7.99, 5.78]}}, {"charge": "−3", "unpaired_electrons": 1, "carriers": "some trapped elsewhere in the film", "lowest_of_the_charges_tried_at_fermi_levels": "unknown, as one charge has no reliable energy", "formation_energy_in_r2scan_ev": 4.72, "correction_included_in_hse06_ev": 0.34, "bonds_of_the_added_Ti": "O at 1.86, O at 1.86, O at 1.92, O at 1.94, O at 1.99, O at 2.18 Å", "atoms_with_most_spin": [{"atom": "W95", "spin": 0.59, "from_the_added_atom_angstrom": 8.7, "bonds": "O at 1.75, O at 1.90, O at 1.96, O at 2.02, O at 2.03, O at 2.03 Å"}], "other_minima": [{"uncorrected_energy_over_this_in_hse06_ev": 0.57, "unpaired_electrons": 1, "carriers": "on or beside the defect"}], "unpaired_electrons_tried_in_either_method": [1], "starts": {"HSE06": 2, "r²SCAN": 11}, "largest_force_ev_per_angstrom": 0.035, "relaxed_positions_of_atoms_that_moved_over_0.15_angstrom": {"O2": [4.07, 8.2, 3.9], "O3": [7.67, 2.21, 9.17], "O5": [-0.06, 7.83, 4.52], "O6": [2.43, 2.29, 11.35], "O7": [0.44, 8.88, 12.26], "O8": [5.3, 2.21, 13.55], "O9": [0.36, 8.16, 9.86], "O10": [3.0, 2.3, 8.84], "O11": [0.31, 3.81, 12.37], "O12": [7.8, 4.07, 3.95], "O13": [1.35, 5.69, 10.44], "O15": [6.64, 0.4, 7.48], "O17": [2.4, 7.26, 8.53], "O18": [1.11, 0.7, 2.64], "O19": [4.75, 8.02, 7.75], "O20": [4.47, 11.34, 7.94], "O21": [-0.88, 11.74, 12.36], "O23": [2.54, 3.99, 4.35], "O24": [4.9, 9.58, 9.89], "O26": [5.99, 7.24, 5.15], "O27": [7.76, 1.64, 2.82], "O28": [-0.1, 7.42, 7.26], "O30": [6.54, 11.3, 11.2], "O31": [6.77, 0.99, 11.33], "O34": [2.49, 9.66, 9.3], "O35": [5.74, 9.74, 5.57], "O36": [5.66, -1.55, 5.82], "O37": [7.07, 10.62, 8.64], "O38": [1.1, 2.45, 6.71], "O39": [-1.45, 12.52, 6.54], "O40": [4.5, 6.87, 13.11], "O41": [4.24, 0.53, 11.78], "O42": [4.34, 6.67, 10.32], "O43": [-1.36, 12.34, 0.9], "O44": [1.09, 5.08, 7.85], "O45": [3.85, 10.22, 1.27], "O47": [-1.96, 10.9, 8.72], "O48": [3.34, 9.61, 6.08], "O49": [-1.14, 9.71, 6.41], "O50": [4.98, 7.51, 1.4], "O52": [7.05, 6.27, 2.91], "O53": [5.45, 2.95, 2.52], "O55": [3.48, 6.42, 5.79], "O57": [8.09, -0.64, 9.54], "O59": [-1.2, 3.3, 7.75], "O60": [5.02, 0.87, 9.41], "O63": [7.53, -0.61, 3.94], "O64": [2.32, -0.24, 9.95], "O65": [5.39, 3.75, 5.08], "O66": [0.16, 10.84, 10.22], "O67": [8.87, 10.08, 1.69], "O68": [8.91, -1.84, 2.2], "O69": [4.51, 5.64, 3.54], "O70": [6.56, -0.41, 1.34], "O71": [-0.53, 9.55, 14.55], "O72": [-0.39, 3.04, 0.17], "O73": [-2.55, 9.99, 11.2], "O74": [-2.71, 11.04, 14.25], "O75": [-1.16, 5.99, 9.24], "O76": [9.24, 0.48, 0.92], "O78": [3.38, 4.03, 6.92], "O81": [5.98, 12.29, 5.88], "W82": [-1.14, 7.93, 5.8], "W83": [3.78, 8.08, 9.25], "W84": [7.8, 10.88, 0.66], "W85": [3.83, 4.69, 5.19], "W86": [0.37, 6.6, 8.92], "W87": [4.46, 11.04, 6.2], "W88": [3.36, 1.06, 10.29], "W89": [7.34, 0.05, 5.76], "W91": [-0.64, 11.34, 14.07], "W92": [6.9, 0.73, 9.33], "W93": [7.45, 9.0, 4.84], "W94": [7.98, -0.15, 2.21], "W95": [3.0, 11.19, 13.75], "W97": [-1.73, 11.28, 10.49], "W100": [6.53, 2.71, 3.79], "W102": [4.62, 9.07, 0.31], "W103": [5.41, 11.36, 9.81], "W105": [5.38, 7.17, 3.16], "W106": [-3.36, 12.54, 15.03], "W107": [5.86, 0.75, 12.88], "Ti108": [4.42, 8.02, 5.78]}}, {"charge": "−4", "unpaired_electrons": 2, "carriers": "some trapped elsewhere in the film", "lowest_of_the_charges_tried_at_fermi_levels": "unknown, as one charge has no reliable energy", "formation_energy_in_r2scan_ev": 7.89, "correction_included_in_hse06_ev": 0.46, "bonds_of_the_added_Ti": "O at 1.86, O at 1.86, O at 1.89, O at 1.95, O at 2.01, O at 2.17 Å", "atoms_with_most_spin": [{"atom": "W95", "spin": 0.6, "from_the_added_atom_angstrom": 8.6, "bonds": "O at 1.78, O at 1.92, O at 1.93, O at 1.96, O at 2.03, O at 2.05 Å"}, {"atom": "W86", "spin": 0.49, "from_the_added_atom_angstrom": 5.3, "bonds": "O at 1.68, O at 1.92, O at 1.94, O at 1.99, O at 2.06, O at 2.17 Å"}, {"atom": "W82", "spin": 0.15, "from_the_added_atom_angstrom": 5.2, "bonds": "O at 1.68, O at 1.83, O at 1.92, O at 1.94, O at 1.95 Å"}], "other_minima": [{"uncorrected_energy_over_this_in_hse06_ev": 0.18, "unpaired_electrons": 0}, {"uncorrected_energy_over_this_in_hse06_ev": 0.21, "unpaired_electrons": 2}], "unpaired_electrons_tried_in_either_method": [0, 2], "starts": {"HSE06": 5, "r²SCAN": 26}, "largest_force_ev_per_angstrom": 0.031, "relaxed_positions_of_atoms_that_moved_over_0.15_angstrom": {"O2": [4.07, 8.2, 3.92], "O3": [7.66, 2.23, 9.19], "O5": [-0.02, 7.9, 4.5], "O6": [2.46, 2.3, 11.37], "O7": [0.44, 8.89, 12.26], "O8": [5.29, 2.18, 13.58], "O9": [0.41, 8.25, 9.84], "O10": [3.08, 2.35, 8.88], "O11": [0.34, 3.85, 12.37], "O12": [7.82, 4.07, 3.89], "O13": [1.44, 5.72, 10.46], "O14": [3.14, 13.0, 13.2], "O15": [6.68, 0.42, 7.48], "O16": [-3.71, 3.41, 6.82], "O17": [2.43, 7.28, 8.53], "O18": [1.08, 0.69, 2.64], "O19": [4.78, 8.03, 7.75], "O20": [4.51, 11.35, 7.94], "O21": [-0.86, 11.77, 12.38], "O23": [2.55, 4.0, 4.37], "O24": [4.97, 9.58, 9.89], "O26": [6.01, 7.26, 5.16], "O27": [7.75, 1.63, 2.8], "O28": [-0.1, 7.43, 7.23], "O30": [6.59, 11.32, 11.21], "O31": [6.77, 0.99, 11.34], "O34": [2.55, 9.68, 9.3], "O35": [5.75, 9.75, 5.58], "O36": [5.67, -1.53, 5.84], "O37": [7.12, 10.66, 8.64], "O38": [1.16, 2.41, 6.76], "O39": [-1.45, 12.55, 6.5], "O40": [4.5, 6.88, 13.1], "O41": [4.25, 0.51, 11.79], "O42": [4.36, 6.68, 10.31], "O43": [-1.36, 12.32, 0.89], "O44": [1.12, 5.06, 7.8], "O45": [3.83, 10.21, 1.26], "O47": [-1.92, 10.96, 8.71], "O48": [3.35, 9.62, 6.1], "O49": [-1.14, 9.75, 6.39], "O50": [4.96, 7.5, 1.41], "O52": [7.04, 6.28, 2.92], "O53": [5.45, 2.96, 2.5], "O55": [3.51, 6.42, 5.81], "O57": [8.12, -0.62, 9.56], "O59": [-1.18, 3.3, 7.73], "O60": [5.04, 0.83, 9.41], "O63": [7.52, -0.6, 3.93], "O64": [2.31, -0.19, 9.93], "O65": [5.42, 3.77, 5.06], "O66": [0.21, 10.93, 10.25], "O67": [8.81, 10.06, 1.66], "O68": [8.85, -1.87, 2.17], "O69": [4.5, 5.65, 3.54], "O70": [6.52, -0.43, 1.34], "O71": [-0.52, 9.55, 14.57], "O72": [-0.37, 3.06, 0.17], "O73": [-2.49, 10.02, 11.17], "O74": [-2.69, 11.03, 14.24], "O75": [-1.13, 6.02, 9.28], "O76": [9.2, 0.46, 0.9], "O78": [3.44, 4.03, 6.92], "O81": [6.0, 12.3, 5.87], "W82": [-1.1, 7.94, 5.79], "W83": [3.81, 8.09, 9.25], "W84": [7.75, 10.85, 0.62], "W85": [3.85, 4.71, 5.18], "W86": [0.41, 6.57, 8.89], "W87": [4.48, 11.05, 6.21], "W88": [3.38, 1.08, 10.29], "W89": [7.35, 0.07, 5.76], "W92": [6.92, 0.74, 9.34], "W93": [7.46, 9.02, 4.82], "W94": [7.94, -0.18, 2.19], "W95": [2.98, 11.15, 13.69], "W97": [-1.67, 11.32, 10.48], "W100": [6.55, 2.73, 3.76], "W102": [4.59, 9.05, 0.3], "W103": [5.46, 11.36, 9.81], "W105": [5.4, 7.17, 3.16], "W107": [5.86, 0.74, 12.9], "Ti108": [4.43, 8.04, 5.77]}}]}